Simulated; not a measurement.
{"formula": "Cs2Pd3Po4", "space_group": "Fmmm", "property": "band gap", "method": {"name": "HSE06, without phonons or spin–orbit coupling, but for the values that name the coupling", "program": "dft", "known_error": "In our tests on nine compounds of Pd, Pt or Ir without moments, none an oxide, fluoride or chloride, HSE06 missed the measured gap by 0.3 eV on average, either way."}, "notes": ["HSE06's band edges were sought on its k-mesh, at points where the ground state's bands lie at or near their edges, and where its own levels pointed to a narrower gap. So a place that symmetry doesn't fix is usually taken from those bands, and is only rough.", "The change that spin–orbit coupling makes to the gap is from HSE06 made self-consistent with it.", "Coordinates of k are in the reciprocal axes of the conventional cell.", "The remaining notes are on the crystal's structure and ground state.", "Nearly all the compounds of Po from which the hull is built are copies of like elements' compounds, so a missing competing phase is likelier than usual.", "The ground state's two gaps alone don't show whether spin–orbit coupling has inverted the bands."], "caution": "Some of these results are doubtful; see the notes after them.", "structure": {"cell": {"a": 6.996, "b": 12.181, "c": 14.497}, "sites": [["Cs", "8i", 0, 0, 0.3634], ["Pd", "4a", 0, 0, 0], ["Pd", "8e", 0.25, 0.25, 0], ["Po", "16m", 0, 0.1669, 0.1248]], "relaxed_in": "r²SCAN+rVV10", "starting_structure": "a guess, made by putting other elements into another crystal's structure, with its cell estimated from like compounds, by learned potentials and a fit to DFT's volumes"}, "values": {"band_gap_eV": 0.63, "gap_type": "indirect", "valence_top_at": "near k = (0.64, 0, 0)", "conduction_bottom_at": "near k = (0.46, 0, 1)", "least_direct_gap_eV": 0.67, "least_direct_gap_at": "near k = (0.68, 0, 0)", "band_gap_with_spin_orbit_eV": 0.43, "least_direct_gap_with_spin_orbit_eV": 0.55}, "ground_state": {"method": "r²SCAN+rVV10", "program": "dft", "energy_above_hull_meV_per_atom": 0, "band_gap_eV": 0.29, "band_gap_with_spin_orbit_eV": 0.21, "magnetic_order": "none"}, "notes_on_the_results": {"notes": ["In so narrow a gap the coupling may have inverted the bands, which this calculation doesn't check."]}, "run_times": {"this_property": ["HSE06 single point with band energies, 9 runs (9 atoms): from 31 s (45 k-points, bands at 10 k-points) to 87 s (4×4×4 k-mesh, bands at 10 k-points) on 16 vCPUs, summing to 7.5 min.", "HSE06+SOC single point with band energies, 2 runs (9 atoms, 45 k-points, bands at 4 k-points): 9.3 to 9.4 min each on 32 vCPUs (Intel Xeon).", "Together these used 12 vCPU-hours."]}}